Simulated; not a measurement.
{"step": "Si2H6* → 2 SiH3*", "covered_by": "F*, 12 in the cell, or 10.7 a nm²", "face": "Mo(110)", "about": "Part of a network of reactions for the thermal atomic layer deposition of Mo on itself. The slab was cut from the crystal at rev-vdW-DF2's lattice (a = 3.149 Å), and is 6.7 Å thick, with its lowest 50% of atoms held. In rev-vdW-DF2's tests of this slab with Cl, CO and an adatom, a finer k-mesh than the energies' moved an energy of adsorption by up to 0.03 eV (1.5%), a wider cell (where the site was the same) by 0.02 eV (0.8%), and more held layers by 0.02 eV (0.9%), where the percentages are of those energies' mean size. ", "method": "Plane-wave PAW DFT in our DFT code. rev-vdW-DF2 made the structures and vibrations, from starts that learned potentials proposed, and r²SCAN+rVV10, optB88-vdW and RPBE are single points on those structures. optB88-vdW is close kin to rev-vdW-DF2, so their agreement shows little. RPBE has no dispersion, so it binds large fragments too weakly, to the slab and to each other. A star marks what is adsorbed. Energies are electronic, with no zero-point energy unless they say so. PET-MAD ran with D3 dispersion. The slab is Mo64, with its lowest 32 atoms held, in a cell of 1.12 nm² by 25 Å, with a dipole correction. Its k-mesh is 2×2 shifted for structures and 3×3 for energies, which are extrapolated from a Gaussian smearing of 0.2 eV. Each energy had a search for lower electronic states. rev-vdW-DF2's also tested for a magnet, and the other methods have spin only where it found one. In a bond or a structure the slab's atoms are marked (s) and the layer's (l), and z is from the slab's highest atom under the layer alone. Atoms count as bonded within 1.22 times the sum of their covalent radii plus 0.1 Å, and hollows of different stacking aren't told apart. Wavenumbers are with the slab held still, so by the reduced mass the stretch of a bond to one of its atoms is too low, by up to about half where that atom is much the lighter. The layer is held still too, so the stretch of a heavy atom's bond to one of its light atoms can be several times too low. The layer's copies are spectators, and whatever the equation names is added to them. Every structure has that same count, which stay whole on the slab but are arranged anew, and its energy is taken against the layer alone, as its own search arranged it, which needn't be the lowest way. What is added can squeeze the spectators into the rest of a small cell, which can cost more than on a wide face at this coverage. Only a metal atom that is added, bare or in a complex, may bond to spectators, and not if one of its ligands is their like. Any other bond to one counts as another species, and so as another step. Whether such a layer would form, or last at a process's temperature, isn't tested here. Each reactant and product is at its lowest found, in a cell of its own with the whole layer. But Si2H6* was sought by landing the free molecule, so a lower form may lie behind a barrier. A path may pass through such a form, and the values still count from the given one.", "the_layer_alone_in_rev-vdW-DF2": {"copies_by_their_bonds": {"F to 3 Mo": 8, "F to 2 Mo": 4}}, "search": "The learned potential PET-MAD began 36 scans and 80 guesses with the bonds half made, and refined the lowest. DFT tried 3 of its lowest paths, and a lower one may exist. Moves between sites, of the spectators too, are taken to be faster than the step.", "known_errors": ["Against 15 barriers of small molecules on Ru, Rh, Ir and NiAl, derived from measurements (three are those of functionals that match molecular beams, one of them RPBE), the mean absolute error was 0.41 eV (46% of the mean size) in rev-vdW-DF2, 0.50 (55%) in r²SCAN+rVV10, 0.35 (39%) in optB88-vdW and 0.16 (18%) in RPBE. On average rev-vdW-DF2 put the 7 from the gas 0.56 eV (77%) too low, the 5 splittings on the surface 0.29 eV (31%) too low and the 3 recombinations 0.28 eV (22%) too high. In rev-vdW-DF2, 29 differences between them of over 0.2 eV (0.87 on average) were 58% off, and 86% had the right sign. So rev-vdW-DF2 missed our pass mark (0.2 eV and 25%, with differences under 50% off and 85% right in sign). RPBE met it. Trends between faces are barely tested. No measured case had a halogen, a precursor or a large ligand, or was on Mo or a silicide.", "That check is of clean faces. Among spectators only two values were checked, water's binding among O on Ru and CO's barrier to burning among O on Rh (with 0.44 of a layer, against the measured 0.5), and the mean absolute error was 0.18 eV (20% of the mean size) in rev-vdW-DF2, 0.33 (37%) in r²SCAN+rVV10, 0.18 (21%) in optB88-vdW and 0.27 (30%) in RPBE. These are too few for a pass.", "A lower arrangement may exist. A fragment that is no step's reactant has seldom had such a start.", "Of 161 random states and tops on covered faces, a search twice as long from another seed found one lower by over 0.1 eV for 29 (18%), by 1.12 eV at most, and only a higher one for 25. It found one for 1 of the 2 that had none.", "In 14 random cases with no spin in the narrower cells, VASP's r²SCAN+rVV10 gave the saddles' heights over their two ends within 0.008 eV of this program's on average (1.0% of their mean size), and 0.04 eV at worst."], "outcome": "On the lowest proposed path DFT couldn't converge this step's saddle, so the barrier is only an estimate, which may be too high or too low. The top is no stationary point: DFT relaxed it with its reacting coordinates held where PET-MAD's path was highest, and with springs on any other bond within the adsorbate that was about to part. ", "reaction_energy_eV": {"covered": {"rev-vdW-DF2": -3.04, "r²SCAN+rVV10": -3.32, "optB88-vdW": -2.57, "RPBE": -2.87, "range": "0.75 eV, 25% of their mean size (0.75 eV without RPBE)", "signs": "agree"}}, "in_rev-vdW-DF2": {"apart": {"Si2H6*": "Si to 1 Mo; H to 1 Mo", "SiH3*": "Si to 3 Mo; H to 1 Mo (×2)"}, "at_the_top": {"bonds_to_the_slab_Å": {"Si1–Mo(s)": [2.77, 2.93], "Si5–Mo(s)": [2.5, 2.54, 2.65], "H6–Mo(s)": [1.88, 2.04], "H7–Mo(s)": [1.95]}, "own_bonds_Å": {"Si1–H2": 1.49, "Si1–H3": 1.53, "Si1–H4": 1.5, "Si5–H6": 1.78, "Si5–H7": 1.61, "Si5–H8": 1.49}, "bader_charge_e": -0.21, "bader_charges_e": {"Si1": 1.81, "H2": -0.6, "H3": -0.64, "H4": -0.61, "Si5": 1.39, "H6": -0.44, "H7": -0.54, "H8": -0.58}, "work_function_eV": {"the_layer_alone": 5.59, "with_it": 5.34}, "wavenumbers_cm-1": "28 135 151 179 219 243 319 445 464 532 546 630 724 782 854 894 923 1148 1337 1545 1878 2126 2158 2163", "to_the_nearest_spectators_Å": ["H7–F(l) 2.49", "H6–F(l) 2.50", "Si1–F(l) 2.56"]}}, "notes": ["Past the top further bonds part, to give SiH3* + SiH2* + H*, so the path doesn't end at the equation's products.", "In RPBE the reactant lies above the free molecule at this structure, so barriers and rates from that state mean little there."], "doubts": ["The barrier to getting through the layer from the gas has no estimate here, and may be what limits this step.", "Some of these results are doubtful; see the notes after them."], "notes_on_the_results": {"doubts": ["In rev-vdW-DF2 2 of 6 starts of Si2H6* didn't stay as they were. The lowest of those became SiH3SiH2* + H*, 0.86 eV below the given state, which may be short-lived.", "On PET-MAD 36 of 56 starts of Si2H6* broke up, so it may split where it reaches the slab, as most of those starts put it in a ready hole in the layer. Its state is only the lowest that stayed whole.", "In rev-vdW-DF2 2 of 5 starts of SiH3* didn't stay as they were. The lowest of those became SiH* + 2 H*, 0.22 eV above the given state, which may be short-lived."]}, "run_times": ["a search for a fragment's layers with the learned potential PET-MAD (90 atoms): 5,253 s on 16 vCPUs (AMD EPYC).", "anneals by molecular dynamics, and relaxations with a learned potential, and not DFT (76 atoms): 202 s on one shared H100.", "relaxations with a learned potential, and not DFT (76 atoms): 2 s on one shared H100.", "rev-vdW-DF2 relaxation of a slab in our DFT code, 5 runs (76 atoms): 44 to 177 s each on 16 vCPUs (AMD EPYC).", "rev-vdW-DF2 single point on a slab in our DFT code, with a search for lower electronic states, 4 runs (76 to 84 atoms): 30 to 388 s each on 16 vCPUs (AMD EPYC).", "a search for a fragment's poses with the learned potential PET-MAD (72 atoms): 119 s on 16 vCPUs (AMD EPYC).", "a search for a fragment's poses among spectators with the learned potential PET-MAD (84 atoms): 367 s on 16 vCPUs (AMD EPYC).", "a search for a step's saddles with the learned potential PET-MAD (84 atoms): 3,314 s on 16 vCPUs (Intel Xeon).", "rev-vdW-DF2 search for a saddle and its ends in our DFT code, with the learned potential PET-MAD choosing the steps (84 atoms): 6,500 s on 16 vCPUs (Intel Xeon).", "r²SCAN+rVV10 single point on a slab in our DFT code, with a search for lower electronic states, 2 runs (76 to 84 atoms): 131 to 142 s each on 16 vCPUs (AMD EPYC).", "optB88-vdW single point on a slab in our DFT code, with a search for lower electronic states, 2 runs (76 to 84 atoms): 52 to 223 s each on 16 vCPUs (AMD EPYC, Intel Xeon).", "RPBE single point on a slab in our DFT code, with a search for lower electronic states, 2 runs (76 to 84 atoms): 64 to 223 s each on 16 vCPUs (AMD EPYC, Intel Xeon).", "rev-vdW-DF2 force constants of an adsorbate by finite differences in our DFT code, 2 runs (84 atoms): 390 to 1,334 s each on 16 vCPUs (AMD EPYC, Intel Xeon)."]}